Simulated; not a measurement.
{"formula": "Eu(SO4)Cl", "space_group": "P2_1/c", "property": "plasma frequency and Fermi velocity", "method": {"name": "r²SCAN", "program": "The DFT code and BoltzTraP2 26.3.1", "known_error": "In our tests on 28 metals, its plasma frequencies missed the measured ones by 13% in the median and were mostly too high, most of all in the magnets Fe and FeSn, at 1.7 and 2.6 times the measured."}, "notes": ["BoltzTraP2 interpolated the bands from 391 irreducible k-points. The sums over the Fermi surface are at 300 K, without spin–orbit coupling. The plasma frequency is Drude's, unscreened. All electrons are taken to have one mean free path λ, which isn't calculated. Correlations that make electrons heavier are left out.", "r²SCAN puts europium's filled 4f states too high, so the real crystal may be a semiconductor, with no Fermi surface.", "These are the figures of the magnetic order that is given, and can change much with that order.", "The remaining notes are on the crystal's structure and ground state.", "r²SCAN can make the volume of a compound of divalent Eu 5% too small. It also binds trivalent Eu too weakly, by about 0.6 eV for each Eu atom beyond its usual error, in our test against measurement.", "r²SCAN can choose the wrong magnetic order in a metal."], "caution": "The crystal's structure or ground state is in some doubt; see the notes after the results.", "values": {"plasma_frequency_eV": 0.5, "rms_fermi_velocity_1e5_m_per_s": 0.59, "resistivity_times_mean_free_path_1e-16_ohm_m2": 169, "lowest_plasma_frequency_eV": 0.25, "highest_plasma_frequency_eV": 0.77, "resistivity_times_mean_free_path_along_best_axis_1e-16_ohm_m2": 90.0, "resistivity_times_mean_free_path_along_worst_axis_1e-16_ohm_m2": 393, "spin_polarisation_of_current_percent": 100}, "structure": {"cell": {"a": 9.58, "b": 6.632, "c": 6.891, "beta": 105.27}, "sites": [["Eu", "4e", 0.2388, 0.096, 0.171], ["S", "4e", 0.3552, 0.559, 0.206], ["Cl", "4e", 0.0259, 0.1371, 0.8026], ["O", "4e", 0.2797, 0.7518, 0.1923], ["O", "4e", 0.2807, 0.071, 0.53], ["O", "4e", 0.3426, 0.0575, 0.8835], ["O", "4e", 0.4944, 0.0887, 0.2952]], "relaxed_in": "r²SCAN", "starting_structure": "a guess, made by putting other elements into another crystal's structure, and relaxing or resizing it with learned potentials"}, "ground_state": {"method": "r²SCAN", "program": "dft", "energy_above_hull_meV_per_atom": 0, "magnetic_order": "ferromagnetic", "kind_of_order_is_decided_in_this_method": false}, "notes_on_the_results": {"notes": ["The plasma frequency is 0.77 eV along b, 0.32 at 10° from the normal to the bc plane and 0.25 at 10° from c, with a root mean square of 0.50.", "The resistivity times λ is 90.0 × 10⁻¹⁶ Ω m² along b, 241 at 5° from [101] and 393 at 21° from c, with a harmonic mean of 169.", "The mean plasma frequency is 0.50 eV for the majority spin and 0.01 eV for the minority spin, which add in squares. In these sums the two spins have 0.42 and 0.00 states per eV and atom. With one relaxation time, the current's spin polarisation is 100%, in favour of the majority spin.", "The remaining notes are on the crystal's structure and ground state.", "Its Eu has a moment of about 6 μB, which marks it as trivalent, or nearly so. The real trivalent ion has no moment in its ground state, since its orbital moment, which is left out here, cancels its spin. r²SCAN also puts its one empty majority-spin 4f level at or just above the Fermi level, which closes any real gap or makes it far too narrow.", "The magnetic order is undecided, since the lowest states are too close to rank with confidence.", "The ground state's Fermi level lies about 0.3 eV below a gap of about 4.0 eV, with 4 holes between them for every 28 atoms. r²SCAN puts europium's filled 4f states too high, which often closes a gap, and then makes its magnetic order unreliable. In that functional the crystal's electrons nearly fill whole bands, so the real one may well be a semiconductor."]}, "run_times": {"this_property": ["r²SCAN single point with band energies, 8 runs (28 atoms, 224 k-points, spin-polarised): from 43 s (bands at 144 k-points) to 3.6 min (bands at 160 k-points) on 16 vCPUs, summing to 18 min.", "BoltzTraP2, band interpolation and Boltzmann transport, 3 runs (28 atoms, 11 bands): from 3 s (144 irreducible k-points) to 5 s (391 irreducible k-points) on 4 vCPUs, summing to 13 s.", "Together these used 4.8 vCPU-hours."]}}